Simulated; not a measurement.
{"material": "amorphous SiO₂/largely crystalline HfO₂ with an oxide layer of 75% Pr and 25% Zr", "family": "dipole layers between amorphous silica and largely crystalline hafnia", "design": {"dopant": "Zr", "codopant": "Pr", "share": 75}, "added_cations_1e14_per_cm2": {"Pr": 5.44, "Zr": 1.81}, "method": "Learned potentials made this structure. NEP89 quenched the two films, and PET-MAD relaxed them, and then, with every mass set to 25 u, melted the middle of the stack at 5000 K, held it at 3200 K for 4.5 ps, cooled it to 1400 K in 9 ps and then to 100 K, and relaxed it. r²SCAN in our DFT code at 500 eV (PAW, Γ point, dipole correction) then relaxed it for up to 12 steps, towards 0.12 eV/Å. Atoms tagged 0 stayed where the potentials put them, and those tagged 2 moved as one body. The undoped stacks' and crystalline oxides' values were calculated beforehand in our DFT code, with the same PAW files. A threshold shift is the vacuum step of a blank, which is the same stack with a layer of HfO₂, less this stack's. The learned potential is poor for open 4f shells, so it melted La in place of Pr, and only the DFT relaxation tells the two apart. There Pr is trivalent, with its 4f electrons held in the core, so their levels are left out of the gap.", "check_against_measurements": "This method missed its check: for six elements, differences between mean shifts were 0.32 V off, where 0.25 was allowed and predicting no change gives 0.44. That supports a large change's direction, and not its size. The other quantities are unchecked. No measured shift was compared for Pr. No measured shift was compared for Zr.", "limits": "There is no silicon channel, gate metal or fixed charge, and the layer was put at the interface by hand. The potentials have no explicit long-range electrostatics. PET-MAD's energies favour large dipoles more than r²SCAN's do, so it probably exaggerates differences between layers. The slab's free faces can set its gap. The melt's height is fixed by an assumed volume for each oxide, which the added thickness mostly repeats.", "note": "This is one small glass. Its step scatters from glass to glass by 0.6 to 1.2 V, depending on the layer, so only the mean of many is a prediction. A state's shares are as our DFT code divides it among the atoms, and another division would give other shares.", "caution": "Some of these results are doubtful; see the notes after them.", "zero_of_the_shifts": "The blank only adds HfO₂ to HfO₂, which should shift nothing, yet its vacuum step lies 0.26 ± 0.05 V from that of the stack with no layer, for an unknown cause. So the zero of these shifts is unsure by about that much, and those from the blank were mostly more negative than the measured ones.", "threshold_shift_of_all_cells_V": {"mean": -0.411, "standard_error": 0.062, "cells": 128, "mean_from_the_stack_with_no_layer": -0.146}, "r2SCAN": {"vacuum_step_hafnia_less_silica_eV": -0.754, "slab_gap_eV": 4.149, "highest_filled_state_shares": {"O": 0.96, "Si": 0.0, "Hf": 0.02, "Zr": 0.01, "Pr": 0.01}, "lowest_empty_state_shares": {"O": 0.43, "Si": 0.0, "Hf": 0.52, "Zr": 0.03, "Pr": 0.01}, "threshold_shift_V": -0.629, "largest_force_left_eV_per_angstrom": 0.081, "dopants": {"Pr": {"effective_coordination_number": 5.23, "oxygen_bond_angstrom": 2.386, "share_of_its_oxygens_on_Si": 0.45, "share_of_its_oxygens_on_Hf": 0.55}, "Zr": {"effective_coordination_number": 6.25, "oxygen_bond_angstrom": 2.133, "share_of_its_oxygens_on_Si": 0.0, "share_of_its_oxygens_on_Hf": 0.9}}, "Si_O_Si_bridges": 43, "oxygens_on_one_Si": 10, "O_O_bonds": 0}, "structure_from_the_learned_potentials": {"cell_angstrom": [10.5, 10.5, 29.0], "elements": "O O O O O O O O Si O Si O O O Si O Si O O Si O Si O O Si Si Si O O O Si O O O Si O Si O O O Si O O O O O O O O Si Si Si Si O Si O O O O Si O O Si O Si O Si O O O Si Si Hf O O Hf Hf O O O O Hf O O O O O Hf O Hf O O O O Hf O O Hf O Hf O Hf O O O O O O Hf O O O O Hf Hf Hf O Hf O O Hf O O O Hf O Hf O O O Hf Hf O O Hf O Hf O O O Hf O Hf O Zr Pr Pr O O Zr O O O O O O Pr Pr Pr Pr O O O O O", "tags": "001010101101101100101000000111100101010101101000101000101111001110101011212122221212212111121121211212122211222212112122112122122122112111121211111111111111111111111", "positions_angstrom": [[5.346, 7.885, 5.327], [6.791, 5.822, 5.728], [9.516, 10.477, 12.488], [0.037, 2.566, 6.543], [6.264, 4.068, 12.118], [3.437, 4.273, 7.962], [8.618, 5.46, 11.963], [1.665, 0.792, 5.575], [3.724, 8.943, 11.004], [6.049, 0.619, 9.883], [1.586, 2.216, 6.337], [7.277, 4.967, 9.777], [0.15, 9.092, 10.541], [2.336, 8.826, 7.073], [7.19, 10.247, 9.17], [1.835, 3.286, 9.939], [7.77, 0.373, 6.175], [4.191, 5.452, 5.703], [7.56, 6.8, 16.492], [1.474, 7.513, 7.55], [7.513, 8.736, 12.536], [8.383, 5.905, 5.997], [7.542, 0.557, 7.771], [5.347, 9.317, 7.523], [9.937, 8.491, 5.787], [5.214, 8.133, 8.638], [2.143, 9.734, 5.712], [0.184, 3.846, 11.825], [4.96, 8.888, 12.043], [4.078, 8.029, 9.719], [9.873, 10.471, 10.903], [5.153, 6.782, 7.722], [8.458, 3.424, 7.862], [4.966, 1.491, 12.104], [2.932, 2.97, 8.777], [3.547, 10.472, 10.53], [5.375, 6.476, 6.125], [2.029, 6.536, 16.303], [8.534, 5.994, 7.622], [2.362, 8.279, 11.549], [9.028, 3.075, 6.364], [0.789, 7.91, 20.202], [9.861, 4.954, 9.619], [8.937, 9.77, 5.876], [0.438, 6.532, 11.44], [9.098, 7.178, 5.25], [3.725, 9.862, 5.271], [1.899, 6.135, 6.77], [8.548, 10.425, 10.018], [8.52, 4.809, 8.732], [6.127, 7.871, 12.661], [2.922, 4.879, 6.531], [5.168, 9.394, 5.895], [10.449, 7.977, 7.241], [2.222, 5.02, 15.701], [0.84, 8.941, 5.008], [6.673, 8.656, 9.313], [0.247, 1.324, 10.699], [2.954, 4.085, 16.88], [1.103, 2.61, 11.248], [6.382, 10.398, 5.462], [2.355, 1.893, 7.723], [1.09, 7.792, 10.641], [4.179, 2.387, 9.649], [8.574, 9.565, 13.453], [8.192, 1.866, 5.667], [4.707, 1.148, 10.562], [2.261, 3.598, 5.739], [1.536, 7.305, 9.158], [8.988, 4.465, 5.512], [10.039, 5.19, 11.211], [7.076, 5.21, 11.396], [3.908, 2.419, 23.567], [10.257, 1.34, 15.673], [2.619, 4.172, 23.937], [4.769, 5.943, 19.861], [1.242, 4.171, 22.467], [0.12, 9.421, 22.171], [7.9, 5.914, 21.977], [7.895, 9.416, 21.976], [5.636, 3.878, 15.927], [3.905, 9.419, 23.568], [2.461, 2.312, 19.227], [5.373, 5.92, 22.169], [5.059, 7.669, 23.988], [10.171, 7.843, 16.921], [2.646, 9.419, 21.985], [4.403, 2.461, 16.566], [5.526, 8.65, 17.769], [0.206, 2.385, 19.939], [6.098, 7.45, 20.284], [7.864, 7.668, 23.929], [6.25, 4.039, 20.381], [2.619, 1.213, 16.775], [1.242, 7.672, 22.469], [1.026, 0.529, 20.376], [2.614, 0.669, 23.939], [2.23, 0.269, 18.473], [0.44, 5.725, 18.478], [3.91, 5.919, 23.565], [9.096, 1.127, 19.809], [6.494, 4.171, 22.462], [7.8, 9.653, 18.472], [10.305, 7.672, 23.992], [5.061, 4.17, 23.99], [2.616, 7.672, 23.94], [3.76, 4.201, 20.019], [0.29, 9.815, 18.343], [9.153, 9.419, 23.56], [2.65, 5.923, 21.984], [0.123, 2.422, 22.171], [5.369, 9.422, 22.172], [9.146, 3.768, 20.206], [9.155, 2.42, 23.561], [5.833, 0.002, 18.382], [1.25, 7.645, 18.197], [5.056, 0.671, 23.992], [4.348, 2.276, 20.16], [7.863, 0.672, 23.925], [10.303, 0.67, 23.989], [9.836, 3.095, 16.436], [6.342, 1.024, 20.274], [7.866, 4.173, 23.938], [5.577, 0.7, 16.523], [6.486, 0.671, 22.46], [7.897, 2.428, 21.977], [9.732, 9.563, 20.053], [0.126, 5.922, 22.176], [10.308, 4.169, 23.991], [4.038, 0.277, 19.379], [1.24, 0.671, 22.467], [9.155, 5.918, 23.563], [2.984, 6.382, 18.954], [8.847, 7.726, 19.83], [6.489, 7.671, 22.459], [5.607, 5.909, 18.091], [2.133, 4.473, 18.77], [5.705, 7.758, 14.193], [2.676, 8.962, 17.647], [2.648, 2.417, 21.985], [9.62, 5.765, 20.0], [5.37, 2.422, 22.171], [7.558, 2.645, 19.662], [7.755, 10.465, 14.514], [7.078, 4.801, 16.947], [1.928, 0.806, 14.53], [9.145, 9.906, 16.485], [9.559, 8.656, 14.351], [8.091, 2.941, 17.678], [7.202, 7.512, 18.506], [3.113, 5.096, 14.385], [1.018, 4.248, 20.453], [2.092, 2.217, 12.455], [3.437, 9.648, 14.682], [0.427, 3.069, 18.07], [3.991, 2.025, 14.61], [4.192, 3.639, 12.931], [4.159, 7.808, 16.042], [5.429, 0.152, 14.064], [9.668, 6.477, 15.245], [8.098, 5.576, 18.723], [6.24, 6.598, 11.684], [0.721, 4.374, 15.511], [8.584, 4.45, 15.601], [5.377, 2.42, 18.428]]}, "structure_after_r2SCAN": {"cell_angstrom": [10.5, 10.5, 29.0], "elements": "O O O O O O O O Si O Si O O O Si O Si O O Si O Si O O Si Si Si O O O Si O O O Si O Si O O O Si O O O O O O O O Si Si Si Si O Si O O O O Si O O Si O Si O Si O O O Si Si Hf O O Hf Hf O O O O Hf O O O O O Hf O Hf O O O O Hf O O Hf O Hf O Hf O O O O O O Hf O O O O Hf Hf Hf O Hf O O Hf O O O Hf O Hf O O O Hf Hf O O Hf O Hf O O O Hf O Hf O Zr Pr Pr O O Zr O O O O O O Pr Pr Pr Pr O O O O O", "tags": "001010101101101100101000000111100101010101101000101000101111001110101011212122221212212111121121211212122211222212112122112122122122112111121211111111111111111111111", "positions_angstrom": [[5.346, 7.885, 5.327], [6.791, 5.822, 5.728], [9.568, 10.447, 12.446], [0.037, 2.566, 6.543], [6.261, 4.068, 12.079], [3.437, 4.273, 7.962], [8.598, 5.469, 11.944], [1.665, 0.792, 5.575], [3.688, 8.952, 10.963], [5.994, 0.581, 9.81], [1.586, 2.216, 6.337], [7.271, 4.983, 9.758], [0.165, 9.125, 10.443], [2.336, 8.826, 7.073], [7.178, 10.231, 9.158], [1.814, 3.317, 9.904], [7.77, 0.373, 6.175], [4.191, 5.452, 5.703], [7.547, 6.769, 16.344], [1.474, 7.513, 7.55], [7.494, 8.783, 12.376], [8.383, 5.905, 5.997], [7.542, 0.557, 7.771], [5.347, 9.317, 7.523], [9.937, 8.491, 5.787], [5.214, 8.133, 8.638], [2.143, 9.734, 5.712], [0.168, 3.859, 11.805], [4.935, 8.914, 11.98], [4.06, 8.021, 9.694], [9.876, 10.486, 10.855], [5.153, 6.782, 7.722], [8.458, 3.424, 7.862], [4.981, 1.436, 12.064], [2.932, 2.97, 8.777], [3.492, 10.474, 10.475], [5.375, 6.476, 6.125], [1.926, 6.508, 16.108], [8.534, 5.994, 7.622], [2.339, 8.277, 11.524], [9.028, 3.075, 6.364], [0.737, 7.917, 20.053], [9.863, 4.958, 9.608], [8.937, 9.77, 5.876], [0.4, 6.561, 11.423], [9.098, 7.178, 5.25], [3.725, 9.862, 5.271], [1.899, 6.135, 6.77], [8.522, 10.442, 10.018], [8.52, 4.809, 8.732], [6.121, 7.918, 12.59], [2.922, 4.879, 6.531], [5.168, 9.394, 5.895], [10.449, 7.977, 7.241], [2.164, 4.991, 15.526], [0.84, 8.941, 5.008], [6.682, 8.633, 9.296], [0.212, 1.358, 10.632], [2.9, 4.079, 16.712], [1.076, 2.629, 11.2], [6.382, 10.398, 5.462], [2.355, 1.893, 7.723], [1.067, 7.803, 10.613], [4.164, 2.399, 9.667], [8.547, 9.552, 13.354], [8.192, 1.866, 5.667], [4.682, 1.12, 10.532], [2.261, 3.598, 5.739], [1.535, 7.283, 9.149], [8.988, 4.465, 5.512], [10.02, 5.205, 11.198], [7.058, 5.222, 11.375], [3.821, 2.402, 23.394], [10.229, 1.265, 15.566], [2.532, 4.155, 23.764], [4.707, 5.923, 19.672], [1.155, 4.154, 22.294], [0.033, 9.405, 21.998], [7.813, 5.898, 21.804], [7.807, 9.399, 21.803], [5.58, 3.86, 15.742], [3.817, 9.402, 23.395], [2.382, 2.303, 19.066], [5.286, 5.903, 21.997], [4.972, 7.652, 23.816], [10.122, 7.834, 16.827], [2.559, 9.403, 21.812], [4.359, 2.459, 16.437], [5.465, 8.622, 17.578], [0.127, 2.372, 19.768], [6.019, 7.435, 20.105], [7.777, 7.651, 23.756], [6.176, 4.018, 20.214], [2.584, 1.218, 16.646], [1.154, 7.655, 22.296], [0.955, 0.523, 20.214], [2.526, 0.653, 23.766], [2.16, 0.256, 18.321], [0.367, 5.716, 18.329], [3.823, 5.902, 23.392], [9.015, 1.11, 19.657], [6.406, 4.154, 22.289], [7.736, 9.63, 18.307], [10.218, 7.655, 23.82], [4.973, 4.153, 23.817], [2.529, 7.655, 23.768], [3.688, 4.192, 19.838], [0.219, 9.827, 18.193], [9.066, 9.402, 23.387], [2.563, 5.906, 21.811], [0.035, 2.405, 21.998], [5.282, 9.405, 21.999], [9.066, 3.74, 20.043], [9.068, 2.404, 23.388], [5.76, -0.044, 18.223], [1.2, 7.632, 18.079], [4.969, 0.654, 23.819], [4.268, 2.269, 19.998], [7.776, 0.655, 23.752], [10.216, 0.654, 23.816], [9.77, 3.043, 16.265], [6.26, 0.998, 20.111], [7.779, 4.156, 23.765], [5.519, 0.686, 16.379], [6.399, 0.654, 22.287], [7.81, 2.412, 21.804], [9.646, 9.552, 19.892], [0.038, 5.906, 22.003], [10.22, 4.152, 23.818], [3.971, 0.265, 19.208], [1.152, 0.654, 22.294], [9.067, 5.902, 23.39], [2.925, 6.372, 18.758], [8.781, 7.7, 19.674], [6.402, 7.654, 22.286], [5.549, 5.888, 17.907], [2.056, 4.458, 18.601], [5.724, 7.885, 14.133], [2.607, 8.953, 17.484], [2.561, 2.4, 21.812], [9.532, 5.733, 19.844], [5.283, 2.405, 21.999], [7.482, 2.618, 19.495], [7.723, 10.458, 14.4], [7.032, 4.775, 16.772], [1.881, 0.815, 14.443], [9.089, 9.842, 16.355], [9.467, 8.573, 14.242], [8.034, 2.909, 17.507], [7.144, 7.48, 18.331], [3.068, 5.08, 14.219], [0.941, 4.229, 20.283], [2.082, 2.21, 12.377], [3.348, 9.59, 14.565], [0.354, 3.076, 17.899], [3.947, 1.986, 14.499], [4.193, 3.581, 12.864], [4.025, 7.789, 15.9], [5.382, 0.101, 14.01], [9.676, 6.431, 15.171], [8.018, 5.545, 18.569], [6.216, 6.607, 11.665], [0.674, 4.326, 15.333], [8.54, 4.418, 15.44], [5.326, 2.421, 18.273]]}, "notes_on_the_results": {"known_limit": "Where our DFT code holds a lanthanide's 4f shell in the core, it uses pslibrary's PAW files with an added f projector. That projector was set by agreement with VASP, so a repeat in VASP isn't wholly independent. "}, "run_times": ["melt and quench of 2 cells with the learned potential PET-MAD, 64 runs (165 atoms): 2,134 to 5,197 s each on 4 vCPUs (AMD EPYC, Intel Xeon).", "r²SCAN relaxation in our DFT code, 128 runs (165 atoms): 143 to 984 s each on 16 vCPUs (AMD EPYC, Intel Xeon).", "HSE06 single point in our DFT code, 4 runs (165 atoms): 661 to 1,002 s each on 16 vCPUs (AMD EPYC, Intel Xeon)."]}